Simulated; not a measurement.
{"formula": "CaTa2O6", "space_group": "Fm-3m", "property": "band gap", "method": {"name": "HSE06, without phonons or spin–orbit coupling, but for the values that name the coupling", "program": "dft", "known_error": "In our tests on 25 oxides of early transition metals to which it gave 2 to 4 eV, HSE06 missed the measured gap, mostly an edge of absorption, by 0.4 eV on average, and was usually too wide."}, "notes": ["The change that spin–orbit coupling makes to the gap is from HSE06 made self-consistent with it."], "values": {"band_gap_eV": 3.6, "gap_type": "direct", "valence_top_at": "Γ", "conduction_bottom_at": "Γ", "least_direct_gap_eV": 3.6, "band_gap_with_spin_orbit_eV": 3.48, "least_direct_gap_with_spin_orbit_eV": 3.48}, "measured": ["Measured on CaTa2O6 (phase not stated): band gap 4.0 eV."], "structure": {"cell": {"a": 7.864}, "sites": [["Ca", "4a", 0, 0, 0], ["Ta", "8c", 0.25, 0.25, 0.25], ["O", "24d", 0, 0.25, 0.25]], "relaxed_in": "r²SCAN", "starting_structure": "a calculated one from the Materials Project"}, "ground_state": {"method": "r²SCAN", "program": "dft", "energy_above_hull_meV_per_atom": 119, "band_gap_eV": 2.63, "band_gap_with_spin_orbit_eV": 2.5, "magnetic_order": "none"}, "notes_on_the_results": {"notes": ["The remaining notes are on the crystal's structure and ground state.", "The crystal lies 119 meV per atom above another structure of this formula, a measured one (COD 9012587) in space group Pnma."]}, "run_times": {"this_property": ["HSE06 single point, 2 runs (9 atoms): 4 s (4×4×4 k-mesh) and 8 s (3×3×3 k-mesh) on 16 vCPUs.", "HSE06+SOC single point (9 atoms, 3×3×3 k-mesh): 9 s on 16 vCPUs (AMD EPYC).", "Together these used 5.6 vCPU-minutes."]}}